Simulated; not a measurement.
{"formula": "CaMgSn", "space_group": "P4/nmm", "property": "relaxed structure and formation energy", "method": {"name": "r²SCAN", "program": "dft", "known_error": "On alloys and other crystals with few anions or none in our tests, it missed measured formation enthalpies by 0.05 eV per atom and volumes by 1.5% on average. Its competing phases and elements may have used any of our builds. Put on one zero, their energies agreed within 0.13 meV per atom in nine of ten, but about one magnetic run in fifty ended in another state."}, "notes": ["A learned potential took the relaxation's first steps, and DFT finished it. No distortion of lower symmetry was looked for, except any that an order of spins or orbitals brings, so the crystal may be unstable against one.", "The values with spin–orbit coupling rest on a further run, with no atom moved. All the others leave it out. The states at the Fermi level that it has with the coupling are averaged over about 0.1 eV.", "The hull is built from a list of measured and predicted phases of these elements, in the same method. Most of those were relaxed by a learned potential and then loosely by DFT, which in a few left the potential's cell as it was.", "The formation energy is relative to fcc Ca, hcp Mg and grey Sn."], "caution": "Some of these results are doubtful; see the notes after them.", "values": {"formation_energy_eV_per_atom": -0.626, "energy_above_hull_meV_per_atom": 24, "cohesive_energy_eV_per_atom": 2.98, "band_gap_eV": 0.09, "gap_is_direct": false, "least_direct_gap_eV": 0.17, "density_g_per_cm3": 3.69, "volume_Å3_per_atom": 27.47, "magnetic_order": "none", "formation_energy_with_spin_orbit_eV_per_atom": -0.627, "band_gap_with_spin_orbit_eV": 0.0, "states_at_fermi_level_with_spin_orbit_per_eV_per_atom": 0.03, "dimensions_of_bonding": 3, "is_polar": false, "nearest_neighbours_Å": {"Mg–Sn": 2.96, "Ca–Sn": 3.25}, "neighbours": {"Ca": "5 Sn (1 at 3.25 and 4 at 3.36 Å), 4 Mg at 3.49 Å and 4 Ca at 4.10 Å", "Mg": "4 Sn at 2.96 Å, 4 Mg at 3.27 Å and 4 Ca at 3.49 Å", "Sn": "4 Mg at 2.96 Å and 5 Ca (1 at 3.25 and 4 at 3.36 Å)"}, "lowest_mixture_of_other_formulas": [{"formula": "Ca3Mg4Sn4", "space_group": "Immm", "share_of_atoms": 0.733, "formation_energy_eV_per_atom": -0.555, "structure_is_from": "Alexandria"}, {"formula": "Ca2Sn", "space_group": "Pnma", "share_of_atoms": 0.2, "formation_energy_eV_per_atom": -0.766, "structure_is_from": "the Materials Project"}, {"formula": "Mg", "share_of_atoms": 0.067}], "energy_above_that_mixture_meV_per_atom": -65}, "measured": ["Measured on CaMgSn (Pnma): volume 26.68 Å³/atom (diffraction)."], "structure": {"origin_choice": 2, "cell": {"a": 4.624, "c": 7.708}, "sites": [["Ca", "2c", 0.25, 0.25, 0.3399], ["Mg", "2a", 0.75, 0.25, 0], ["Sn", "2c", 0.25, 0.25, 0.761]], "relaxed_in": "r²SCAN", "before_relaxation": {"source": "a calculated one from the Alexandria database", "space_group": "P4/nmm", "origin_choice": 2, "cell": {"a": 4.631, "c": 7.754}, "sites": [["Ca", "2c", 0.25, 0.25, 0.3385], ["Mg", "2a", 0.75, 0.25, 0], ["Sn", "2c", 0.25, 0.25, 0.7584]]}}, "notes_on_the_results": {"notes": ["With a gap as narrow as this crystal's, r²SCAN can put the wrong valley lowest, as it does in Ge.", "The crystal lies 24 meV per atom above another structure of this formula, a measured one (COD 1539684) in space group Pnma. That structure has a formation energy of −0.650 eV per atom and 26.9 Å³ per atom, and is listed with 12 atoms in its primitive cell. On its own mesh of k-points, that structure's gap is zero in r²SCAN.", "No moments survive from a start with parallel spins.", "The band gap is indirect, from Γ to a point near k = (0.43, 0.43, 0.03). The least direct gap lies at Γ. Here k is in the reciprocal axes of the conventional cell.", "With spin–orbit coupling it has no gap, as the valence and conduction bands overlap by at least 0.04 eV.", "In r²SCAN, a gap as narrow as this crystal's is often half the real one, or less."]}, "run_times": {"relaxation_and_ground_state": ["The learned potential PET-MAD, first guess at the structure, which DFT may not use (6 atoms): 12 s on 4 vCPUs (AMD EPYC).", "r²SCAN single point, 5 runs (6 atoms): from 7 s (75 k-points, spin-polarised) to 8 s (64 k-points) on 4 vCPUs (AMD EPYC), summing to 36 s.", "r²SCAN relaxation (6 atoms, 128 k-points, 4 steps): 8 s on 4 vCPUs (AMD EPYC).", "r²SCAN single point with band energies, 3 runs (6 atoms, 128 k-points): from 6 s (bands at 14 k-points) to 11 s (bands at 88 k-points) on 4 vCPUs (AMD EPYC), summing to 24 s.", "r²SCAN+SOC single point with band energies (6 atoms, 64 k-points, bands at 11 k-points): 12 s on 4 vCPUs (AMD EPYC).", "r²SCAN+SOC single point with density of states (6 atoms, 128 k-points, 1,024-point k-mesh for the density of states): 30 s on 16 vCPUs (AMD EPYC).", "Together these used 14 vCPU-minutes."]}}